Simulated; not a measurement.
{"formula": "RbLiHfSe3", "space_group": "P2_1/m", "property": "relaxed structure and formation energy", "method": {"name": "r²SCAN+rVV10", "program": "dft"}, "notes": ["A learned potential took the relaxation's first steps, and DFT finished it. No distortion of lower symmetry was looked for, except any that an order of spins or orbitals brings, so the crystal may be unstable against one.", "The values with spin–orbit coupling rest on a further run, with no atom moved. All the others leave it out.", "The hull is built from a list of measured and predicted phases of these elements, in the same method. Most of those were relaxed by a learned potential and then loosely by DFT, which in a few left the potential's cell as it was.", "In our tests the cohesive energies of 22 transition metals missed by 0.4 eV per atom on average, and a compound carries its elements' errors in proportion.", "A label such as Se1 counts that element's sites, in the structure's order.", "The formation energy is relative to bcc Rb, bcc Li, hcp Hf and trigonal Se.", "The gap in r²SCAN+rVV10 is typically 20 to 30% too narrow, by our tests.", "With spin–orbit coupling a gap in r²SCAN+rVV10 is usually too narrow, so it needn't be nearer the real one than the gap without."], "caution": "Some of these results are doubtful; see the notes after them.", "values": {"formation_energy_eV_per_atom": -1.555, "energy_above_hull_meV_per_atom": 0, "cohesive_energy_eV_per_atom": 4.43, "band_gap_eV": 1.46, "gap_is_direct": true, "least_direct_gap_eV": 1.46, "density_g_per_cm3": 5.3, "volume_Å3_per_atom": 26.5, "magnetic_order": "none", "formation_energy_with_spin_orbit_eV_per_atom": -1.553, "band_gap_with_spin_orbit_eV": 1.34, "least_direct_gap_with_spin_orbit_eV": 1.34, "dimensions_of_bonding": 3, "is_polar": false, "nearest_neighbours_Å": {"Li–Se": 2.48, "Hf–Se": 2.58, "Rb–Se": 3.4}, "neighbours": {"Rb": "7 Se at 3.40 to 3.55 Å", "Li": "4 Se (2 at 2.48, 1 at 2.49 and 1 at 2.56 Å) [LiSe₄ tetrahedron, angles 105 to 114°]", "Hf": "6 Se at 2.58 to 2.74 Å [HfSe₆ octahedron, angles 84 to 97°]", "Se1": "1 Li at 2.49 Å, 2 Hf at 2.69 Å and 3 Rb (1 at 3.53 and 2 at 3.55 Å)", "Se2": "3 Hf (2 at 2.72 and 1 at 2.74 Å) and 2 Rb at 3.40 Å", "Se3": "3 Li (2 at 2.48 and 1 at 2.56 Å), 1 Hf at 2.58 Å and 2 Rb at 3.47 Å"}, "shortest_distances_of_other_pairs_Å": {"Li–Li": 2.78, "Li–Hf": 3.26, "Rb–Li": 3.89, "Rb–Rb": 3.95, "Hf–Hf": 3.95}, "lowest_mixture_of_other_formulas": [{"formula": "Li2HfSe3", "space_group": "C2/m", "share_of_atoms": 0.5, "formation_energy_eV_per_atom": -1.527, "structure_is_from": "Alexandria"}, {"formula": "Rb2HfSe3", "space_group": "Pnma", "share_of_atoms": 0.5, "formation_energy_eV_per_atom": -1.569, "structure_is_from": "Alexandria"}], "energy_above_that_mixture_meV_per_atom": -7}, "structure": {"cell": {"a": 8.928, "b": 3.952, "c": 9.607, "beta": 110.25}, "sites": [["Rb", "2e", 0.2224, 0.25, 0.2624], ["Li", "2e", 0.0755, 0.25, 0.6016], ["Hf", "2e", 0.68, 0.25, 0.1551], ["Se", "2e", 0.1291, 0.25, 0.8735], ["Se", "2e", 0.5323, 0.25, 0.8525], ["Se", "2e", 0.7787, 0.25, 0.4412]], "relaxed_in": "r²SCAN+rVV10", "before_relaxation": {"source": "a calculated one from the Alexandria database", "space_group": "P2_1/m", "cell": {"a": 9.164, "b": 3.988, "c": 9.778, "beta": 111.16}, "sites": [["Rb", "2e", 0.2211, 0.25, 0.2601], ["Li", "2e", 0.0765, 0.25, 0.6014], ["Hf", "2e", 0.678, 0.25, 0.157], ["Se", "2e", 0.1357, 0.25, 0.872], ["Se", "2e", 0.5311, 0.25, 0.8542], ["Se", "2e", 0.7803, 0.25, 0.4415]]}}, "notes_on_the_results": {"notes": ["Through its 4 Se, Li shares edges with 2 Li and 2 Hf, and corners with 2 Li (Li–Se–Li 106°) and 1 Hf. Through its 6 Se, Hf shares edges with 2 Li and 4 Hf, and a corner with 1 Li. That count leaves out Rb.", "Another structure of this formula, one from OQMD in space group Pnma, lies 1 meV per atom below the crystal, which counts as a tie, and has nearly the same volume.", "No moments survive from a start with parallel spins.", "The band gap is direct, at Γ."], "on_the_method": {"known_error": "On compounds with a large volume per atom in our tests, it missed measured formation enthalpies by 0.06 eV per atom and volumes by 1.7% on average. Its competing phases and elements may have used any of our builds. Put on one zero, their energies agreed within 0.13 meV per atom in nine of ten, but about one magnetic run in fifty ended in another state."}}, "run_times": {"relaxation_and_ground_state": ["The learned potential PET-MAD, first guess at the structure, which DFT may not use (12 atoms): 10 s on 4 vCPUs (AMD EPYC).", "r²SCAN+rVV10 single point, 2 runs (12 atoms): 14 s (24 k-points) and 32 s (32 k-points, spin-polarised) on 4 vCPUs (Intel Xeon).", "r²SCAN+rVV10 single point (12 atoms, 120 k-points): 8 s on 16 vCPUs (Intel Xeon).", "r²SCAN+rVV10 relaxation (12 atoms, 32 k-points, 6 steps): 17 s on 16 vCPUs (Intel Xeon).", "r²SCAN+rVV10 single point with band energies (12 atoms, 36 k-points, bands at 85 k-points): 15 s on 16 vCPUs (Intel Xeon).", "r²SCAN+rVV10 single point with band energies (12 atoms, 36 k-points, bands at 20 k-points): 24 s on 4 vCPUs (Intel Xeon).", "r²SCAN+rVV10+SOC single point with band energies, 2 runs (12 atoms, 24 k-points): 17 s (with a search for the band edges over many further k-points) and 18 s (bands at 12 k-points) on 16 vCPUs (Intel Xeon).", "Together these used 25 vCPU-minutes."]}}